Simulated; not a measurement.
{"formula": "Ag5Au4Sn", "space_group": "C2/m", "property": "relaxed structure and formation energy", "method": {"name": "r²SCAN", "program": "dft", "known_error": "On alloys and other crystals with few anions or none in our tests, it missed measured formation enthalpies by 0.05 eV per atom and volumes by 1.5% on average. Its competing phases and elements may have used any of our builds. Put on one zero, their energies agreed within 0.13 meV per atom in nine of ten, but about one magnetic run in fifty ended in another state."}, "notes": ["A learned potential took the relaxation's first steps, and DFT finished it. No distortion of lower symmetry was looked for, except any that an order of spins or orbitals brings, so the crystal may be unstable against one.", "The values with spin–orbit coupling rest on a further run, with no atom moved. All the others leave it out.", "The hull is built from a list of measured and predicted phases of these elements, in the same method. Most of those were relaxed by a learned potential and then loosely by DFT, which in a few left the potential's cell as it was.", "In our tests the cohesive energies of 22 transition metals missed by 0.4 eV per atom on average, and a compound carries its elements' errors in proportion.", "The states at the Fermi level are averaged over about 0.1 eV.", "A label such as Ag1 counts that element's sites, in the structure's order.", "The formation energy is relative to fcc Ag, fcc Au and grey Sn.", "r²SCAN puts grey tin, the reference for Sn, about 0.1 eV per atom too far below white tin, the metal (against the real difference in Mehl et al., arXiv:2010.07168). So a metal's formation energy can be about 0.1 eV too high for each Sn atom, as our fit to measured intermetallics also finds, with a wide scatter. That changes its energy above the hull only where elemental Sn is a competing phase."], "structure": {"cell": {"a": 15.239, "b": 3.015, "c": 8.153, "beta": 105.59}, "sites": [["Ag", "2a", 0, 0, 0], ["Ag", "4i", 0.2007, 0, 0.1011], ["Ag", "4i", 0.3975, 0, 0.7049], ["Au", "4i", 0.2018, 0, 0.6017], ["Au", "4i", 0.3986, 0, 0.1892], ["Sn", "2c", 0, 0, 0.5]], "relaxed_in": "r²SCAN", "before_relaxation": {"source": "a calculated one from the Alexandria database", "space_group": "C2/m", "cell": {"a": 15.454, "b": 2.975, "c": 8.436, "beta": 106.49}, "sites": [["Ag", "2a", 0, 0, 0], ["Ag", "4i", 0.2013, 0, 0.1021], ["Ag", "4i", 0.3974, 0, 0.7046], ["Au", "4i", 0.2011, 0, 0.6007], ["Au", "4i", 0.3993, 0, 0.1891], ["Sn", "2c", 0, 0, 0.5]]}}, "values": {"formation_energy_eV_per_atom": -0.016, "energy_above_hull_meV_per_atom": 66, "cohesive_energy_eV_per_atom": 3.15, "band_gap_eV": 0.0, "states_at_fermi_level_per_eV_per_atom": 0.29, "unenhanced_sommerfeld_coefficient_mJ_per_K2_per_mol_of_atoms": 0.68, "density_g_per_cm3": 13.31, "volume_Å3_per_atom": 18.04, "magnetic_order": "none", "formation_energy_with_spin_orbit_eV_per_atom": -0.011, "band_gap_with_spin_orbit_eV": 0.0, "states_at_fermi_level_with_spin_orbit_per_eV_per_atom": 0.3, "dimensions_of_bonding": 3, "is_polar": false, "nearest_neighbours_Å": {"Ag–Au": 2.87, "Au–Sn": 2.96}, "neighbours": {"Ag1": "4 Au at 2.88 Å and 8 Ag (4 at 2.91, 2 at 2.95 and 2 at 3.01 Å) [cuboctahedron]", "Ag2": "5 Au (2 at 2.87, 2 at 2.90 and 1 at 2.91 Å) and 7 Ag at 2.88 to 3.01 Å [cuboctahedron]", "Ag3": "4 Au (1 at 2.87, 2 at 2.96 and 1 at 2.99 Å), 6 Ag (2 at 2.88, 2 at 2.91 and 2 at 3.01 Å) and 2 Sn at 2.98 Å [cuboctahedron]", "Au1": "5 Ag (1 at 2.87, 2 at 2.90 and 2 at 2.96 Å), 6 Au (2 at 2.91, 2 at 2.99 and 2 at 3.01 Å) and 1 Sn at 2.96 Å [cuboctahedron]", "Au2": "6 Ag at 2.87 to 2.99 Å, 4 Au (2 at 2.99 and 2 at 3.01 Å) and 2 Sn at 3.00 Å [cuboctahedron]", "Sn": "6 Au (2 at 2.96 and 4 at 3.00 Å), 4 Ag at 2.98 Å and 2 Sn at 3.01 Å [cuboctahedron]"}, "lowest_mixture_of_other_formulas": [{"formula": "Ag4Au3", "space_group": "Immm", "share_of_atoms": 0.56, "formation_energy_eV_per_atom": -0.074, "structure_is_from": "Alexandria"}, {"formula": "Ag3Au", "space_group": "Pm-3m", "share_of_atoms": 0.24, "formation_energy_eV_per_atom": -0.059, "structure_is_from": "the Materials Project"}, {"formula": "AuSn", "space_group": "P6_3/mmc", "share_of_atoms": 0.2, "formation_energy_eV_per_atom": -0.13, "structure_is_from": "the Materials Project"}], "energy_above_that_mixture_meV_per_atom": 66}, "notes_on_the_results": {"notes": ["Another structure of this formula, one from Alexandria in space group P-1, lies 36 meV per atom below the crystal. That structure has a formation energy of −0.052 eV per atom and 18.0 Å³ per atom, and is listed with 10 atoms in its primitive cell. On its own mesh of k-points, that structure's gap is zero in r²SCAN.", "No lower state came from starting with parallel spins."]}, "run_times": {"relaxation_and_ground_state": ["The learned potential PET-MAD, first guess at the structure, which DFT may not use (10 atoms): 10 s on 4 vCPUs (AMD EPYC).", "r²SCAN single point, 2 runs (10 atoms): 20 s (60 k-points, spin-polarised) and 23 s (192 k-points, light settings) on 4 vCPUs (Intel Xeon).", "r²SCAN single point, 3 runs (10 atoms): from 6 s (192 k-points, spin-polarised, light settings) to 17 s (480 k-points) on 16 vCPUs, summing to 38 s.", "r²SCAN relaxation, 2 runs (10 atoms): 15 s (480 k-points, 6 steps) and 18 s (225 k-points, 8 steps) on 16 vCPUs.", "r²SCAN single point with band energies (10 atoms, 240 k-points, bands at 377 k-points): 25 s on 16 vCPUs (Intel Xeon).", "r²SCAN single point with density of states (10 atoms, 120 k-points, 960-point k-mesh for the density of states): 18 s on 16 vCPUs (Intel Xeon).", "r²SCAN+SOC single point with density of states (10 atoms, 120 k-points, 960-point k-mesh for the density of states): 64 s on 16 vCPUs (Intel Xeon).", "Together these used 51 vCPU-minutes."]}}